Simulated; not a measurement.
{"film": "amorphous In–Zn oxide (In:Zn = 1:1)", "defect": "one added Cl", "series": "Added Cl atoms in amorphous In–Zn oxide (In:Zn = 1:1), from site to site", "method": "Plane-wave PAW DFT in our DFT code, at the one k-point (¼, ¼, ¼) and at the film's own fixed lattice. r²SCAN found the structures, with the middle of a smooth cutoff at 330 eV in the searches and then at 540 eV. HSE06, DD-PBE0 and HISS are single points at those structures, at 510 eV. DD-PBE0 has 1/ε∞ = 0.248 of exact exchange, by the film's calculated ε∞, and HISS is a double range-separated hybrid. An even number of electrons was relaxed without spin, and then tested for a lower magnetic state in r²SCAN, but not in the hybrids. \"HSE06, relaxed\" is no single point, but has each structure converged again in HSE06. At each charge DFT relaxed starting structures about the site. Where a first round of those gave a form of the wanted sort, with an even number of electrons, a learned potential proposed more. The lowest form of that sort was taken, which needn't be the lowest in the cell. Where hops were searched, it then settled, step by step, into any lower minimum that it reaches with its charge kept, either over less than 0.2 eV or, if that minimum is no hop away, by a way no higher than its lowest hop. The film wasn't annealed about it. Only the ion Cl⁻ was searched, between the film's atoms or in the place of an O that it pushes out. The first starts lay within about 3.5 Å of the chosen O, and were followed wherever they relaxed to. A formation energy has the Fermi level at the same method's conduction edge, counts Cl from ½Cl₂ at rest, and has Kumagai and Oba's correction for a charge's images. The edges are from a 2×2×2 mesh through Γ. Electrons that spread over more than a quarter of the atoms are the band's, and give no value. Atoms' charges and spins, lengths and harmonic wavenumbers are r²SCAN's, the last with all but the defect's own atoms held. A free energy adds the ideal gases, those atoms' modes and an O₂'s spin states, less the chosen O's three modes for each O of the film that those atoms include or replace, and no other change in the film's vibrations or edges. To see whether the glass itself had relaxed, each of r²SCAN's forms was undone and relaxed, which can miss a gain. A form one hop away wasn't, and may include one. It's the end of a hop that was recorded, and others may end lower. In, Ga and Zn count as bonded to O, F or N within 2.65, 2.35 and 2.5 Å, and to Cl within 0.35 more. Two anions are bonded within 2.1 Å, or 2.3 with Cl. A metal's count of O leaves out an added O₂. Its bond to O is broken or made if it passes that length by 0.15 Å on both sides. Coordinates are in Å from the middle of the defect's anions, or from the O that has most of a lone hole, as are a form's distances to the chosen site and to other forms. The film's change leaves out any atom that is added or taken out, with its bonds.", "film's_making": "The film is modelled by 7 cubic, periodic and stoichiometric cells of 162 atoms, with no surface and no hydrogen of their own. A learned potential cooled each from a melt, at 10 K/ps from 1,900 to 700 K, at no pressure. 5 more of this film's cells were dropped for beginning to crystallise. r²SCAN relaxed the cells to zero pressure, though a cube keeps a shear stress of about 1 GPa, and aged them: it put a vacancy (neutral, and +2) or a proton at each O, or a hydride beside each metal atom, relaxed, undid that and relaxed again, and kept any form that was over 0.04 eV lower with no O–O or metal–metal bond. A wider search can still find lower ones. A sputtered or ALD film isn't made so, and its structure may differ.", "known_errors": "At 30 sites of ten such defects in three compositions, r²SCAN's search was repeated with up to twice the starts and other random shakes. Of their 55 forms, 51 kept their energy within 0.05 eV. The other four differed by 0.3 to 0.5 eV (20 to 35% of r²SCAN's mean gap), two each way, so a search can miss a lower form. In cells four times as large, relaxed again in r²SCAN at the lower cutoff and with no new search, 55 formation energies moved by 0.13 eV, and 39 levels by 0.12 (root mean squares; both about 9% of that gap). Those of charged added O, of two holes and of two trapped electrons moved by up to 0.5. At the same structures, 16 r²SCAN levels differed in VASP by 0.04 eV, and 47 formation energies by 0.08 (root mean squares; 3 and 6% of that gap).", "lab_check": "No energy or level of this defect in an amorphous film was compared with a measurement, so those and their trends with composition are unchecked. In crystals, the enthalpies of making ZnCl₂, GaCl₃ and InCl₃ from their metals' oxides and Cl₂, with O₂ given off, were compared with measured ones, at 298 K and with r²SCAN's harmonic modes. HSE06's were 0.06 eV off for each Cl (a root mean square; 25% of these small enthalpies), within our bar of 0.2 eV, r²SCAN's 28%, DD-PBE0's 24% and HISS's 9%. HSE06's changes between metals were off by 12% of the measured changes, within our bar of 50%. None has dispersion, which would lower these open crystals, so errors may cancel there. HSE06's gap of amorphous InGaZnO₄ is 21% under measured ones, and DD-PBE0's and HISS's are 8 to 9% over.", "cell": {"atoms": "In36 Zn36 O90", "side_Å": 12.82, "film's_density_g/cm³": 6.32}, "site": "cell 1, site 97, an O that was chosen at random, apart from its cell's others", "cell's_gap_eV": {"r²SCAN": 1.0, "HSE06": 2.09, "DD-PBE0": 2.76, "HISS": 2.97, "HSE06, relaxed": 2.17}, "calculated_static_permittivity_in_the_correction": 14.6, "charges": [{"charge": "−1", "starting_structures": "54", "it_is": "a chloride ion", "its_anions": [{"atom": "Cl", "its_metals_(and_how_many_O_each_has)": "Zn at 2.56 Å (4 O), In at 2.62 Å (5 O), In at 2.80 Å (5 O)", "Bader_charge_e": -0.67}], "from_the_chosen_site_Å": 3.27, "film's_change": {"furthest_move": "O by 2.19 Å", "move_over_0.5_Å": "5 O, 1 Zn and 1 In", "bonds_broken": "4 In–O and 2 Zn–O", "bonds_made": "3 In–O and 4 Zn–O"}, "atoms_within_3.5_Å_xyz": "Cl 0.00 0.00 0.00; Zn -0.80 2.40 0.37; In -2.27 -0.33 1.27; In 2.22 0.13 1.69; O 0.83 2.63 -1.05; O 1.03 -2.00 -2.04; In 0.56 -2.86 0.94; O -1.65 1.64 1.99; O 2.36 -1.75 0.87; O -1.20 -2.02 2.11; O -2.28 -1.38 -1.71; In -0.76 -1.16 -3.04; O -0.75 0.91 -3.25; Zn -0.25 1.18 3.28", "its_own_atoms'_wavenumbers_cm⁻¹": [214, 172, 157], "formation_energy_eV": {"r²SCAN": -0.4, "HSE06": -0.18, "DD-PBE0": -0.5, "HISS": -0.61, "HSE06, relaxed": -0.2}, "of_which_the_images'_correction_in_r²SCAN_eV": 0.05, "to_add_for_a_free_energy_eV": {"against": "1 bar of Cl₂"}}], "notes": ["At charge −1, the film doesn't go back once the defect is undone, but in r²SCAN stays 0.81 eV over where it began."], "note_on_the_runs": "A run of rough relaxations has up to four, with the time of all and the steps of the longest.", "run_times": ["rough r²SCAN relaxations of a search, in our DFT code, 17 runs (162 to 163 atoms): 62 to 1,197 s each on 4 vCPUs (AMD EPYC, Intel Xeon).", "relaxations with a learned potential, and not DFT (163 atoms): 9 s on one shared H100.", "r²SCAN relaxation and single point, in our DFT code, 2 runs (162 to 163 atoms): 179 to 194 s each on 8 vCPUs (AMD EPYC).", "single points in HSE06, DD-PBE0, HISS, with the search for lower states, in our DFT code (163 atoms): 53 s on one H100.", "HSE06 relaxation and single point, in our DFT code (163 atoms): 22 s on one H100.", "r²SCAN force constants by finite differences, in our DFT code, 2 runs (162 to 163 atoms): 220 to 258 s each on 8 vCPUs (AMD EPYC, Intel Xeon).", "the molecule Cl₂ in each method, with its modes, in our DFT code (2 atoms): 231 s on 8 vCPUs (Intel Xeon).", "rough r²SCAN relaxations of a search, in our DFT code (162 atoms): 13 s on one H200.", "r²SCAN relaxation and single point, in our DFT code (162 atoms): 11 s on one H200.", "single points in HSE06, DD-PBE0, HISS, with the search for lower states, in our DFT code (162 atoms): 38 s on one H200.", "HSE06 relaxation and single point, in our DFT code (162 atoms): 19 s on one H200.", "single points in r²SCAN, HSE06, DD-PBE0, HISS, with the search for lower states, in our DFT code (162 atoms): 113 s on one H200.", "single points in HSE06, with the search for lower states, in our DFT code (162 atoms): 45 s on one H200."]}